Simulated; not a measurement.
{"formula": "NiPd3Si4", "space_group": "P2_1/m", "property": "relaxed structure and formation energy", "method": {"name": "r²SCAN", "program": "dft", "known_error": "On alloys and other crystals with few anions or none in our tests, it missed measured formation enthalpies by 0.05 eV per atom and volumes by 1.5% on average. Its competing phases and elements may have used one too. Put on one zero, their energies agreed within 0.13 meV per atom in nine of ten, but about one magnetic run in fifty ended in another state."}, "notes": ["A learned potential took the relaxation's first steps, and DFT finished it. No distortion of lower symmetry was looked for, except any that an order of spins or orbitals brings, so the crystal may be unstable against one.", "The hull is built from a list of measured and predicted phases of these elements, in the same method. Most of those were relaxed by a learned potential and then loosely by DFT, which in a few left the potential's cell as it was.", "In our tests the cohesive energies of 22 transition metals missed by 0.4 eV per atom on average, and a compound carries its elements' errors in proportion.", "The states at the Fermi level are averaged over about 0.1 eV.", "A label such as Pd1 counts that element's sites, in the structure's order.", "Our list of phases has no other structure of this formula, so none was compared."], "values": {"formation_energy_eV_per_atom": -0.479, "energy_above_hull_meV_per_atom": 37, "cohesive_energy_eV_per_atom": 4.93, "band_gap_eV": 0.0, "states_at_fermi_level_per_eV_per_atom": 0.26, "unenhanced_sommerfeld_coefficient_mJ_per_K2_per_mol_of_atoms": 0.62, "density_g_per_cm3": 7.22, "volume_Å3_per_atom": 14.09, "magnetic_order": "none", "dimensions_of_bonding": 3, "is_polar": false, "nearest_neighbours_Å": {"Ni–Si": 2.34, "Pd–Si": 2.37}, "neighbours": {"Ni": "6 Si at 2.34 to 2.46 Å and 4 Pd (1 at 2.81, 1 at 2.83 and 2 at 2.85 Å)", "Pd1 and Pd2": "6 Si at 2.37 to 2.63 Å, 2 Pd at 2.82 to 2.84 Å and 2 Ni at 2.81 to 2.85 Å", "Pd3": "6 Si at 2.43 to 2.60 Å and 4 Pd (1 at 2.82, 1 at 2.84 and 2 at 2.94 Å)", "Si1": "3 Ni (2 at 2.35 and 1 at 2.41 Å), 3 Pd (1 at 2.46 and 2 at 2.63 Å) and 2 Si at 2.59 Å", "Si2": "6 Pd at 2.43 to 2.56 Å and 2 Si at 2.74 Å", "Si3": "1 Ni at 2.34 Å and 5 Pd (1 at 2.43, 2 at 2.48 and 2 at 2.53 Å)", "Si4": "4 Pd (1 at 2.37, 2 at 2.42 and 1 at 2.60 Å) and 2 Ni at 2.46 Å"}, "shortest_distances_of_other_pairs_Å": {"Ni–Ni": 3.43}, "lowest_mixture_of_other_formulas": [{"formula": "Pd2Si", "space_group": "P-62m", "share_of_atoms": 0.562, "formation_energy_eV_per_atom": -0.683, "structure_is_from": "the Materials Project"}, {"formula": "NiSi2", "space_group": "Fm-3m", "share_of_atoms": 0.375, "formation_energy_eV_per_atom": -0.351, "structure_is_from": "the Materials Project"}, {"formula": "Si", "share_of_atoms": 0.062}], "energy_above_that_mixture_meV_per_atom": 37}, "structure": {"cell": {"a": 5.471, "b": 3.431, "c": 12.009, "beta": 90.19}, "sites": [["Ni", "2e", 0.0029, 0.25, 0.1501], ["Pd", "2e", 0.0065, 0.25, 0.6601], ["Pd", "2e", 0.501, 0.25, 0.0936], ["Pd", "2e", 0.5048, 0.25, 0.5995], ["Si", "2e", 0.1565, 0.25, 0.9619], ["Si", "2e", 0.1767, 0.25, 0.463], ["Si", "2e", 0.6821, 0.25, 0.2787], ["Si", "2e", 0.6971, 0.25, 0.7975]], "relaxed_in": "r²SCAN", "before_relaxation": {"source": "an ordered model of a disordered alloy, made by putting other elements into a structure from the Materials Project or the Crystallography Open Database and relaxing it with the learned potential PET-OMat", "space_group": "P2_1/m", "cell": {"a": 5.545, "b": 3.41, "c": 12.143, "beta": 90.27}, "sites": [["Ni", "2e", 0.0022, 0.25, 0.1497], ["Pd", "2e", 0.0079, 0.25, 0.6596], ["Pd", "2e", 0.5012, 0.25, 0.0936], ["Pd", "2e", 0.5062, 0.25, 0.6], ["Si", "2e", 0.158, 0.25, 0.963], ["Si", "2e", 0.1775, 0.25, 0.4644], ["Si", "2e", 0.6811, 0.25, 0.2776], ["Si", "2e", 0.6975, 0.25, 0.796]]}}, "notes_on_the_results": {"notes": ["The formation energy is relative to ferromagnetic fcc Ni, fcc Pd (ferromagnetic in r²SCAN, unlike the real metal; the moments lower it by about 10 meV per atom) and diamond Si.", "No lower state came from starting with parallel or opposed spins."]}, "run_times": {"relaxation_and_ground_state": ["The learned potential PET-OMat, first guess at the structure, which DFT may not use (16 atoms): 7 s on 4 vCPUs (Intel Xeon).", "r²SCAN single point, 2 runs (16 atoms): 15 s (160 k-points, light settings) and 22 s (40 k-points, spin-polarised) on 4 vCPUs (AMD EPYC).", "r²SCAN single point, 12 runs: from 7 s (16 atoms, 168 k-points, light settings) to 33 s (32 atoms, 80 k-points, spin-polarised, light settings) on 16 vCPUs (AMD EPYC), summing to 3.3 min.", "r²SCAN relaxation, 2 runs (16 atoms, 6 steps): 15 s (160 k-points) and 27 s (396 k-points) on 16 vCPUs (AMD EPYC).", "r²SCAN single point with band energies (16 atoms, 192 k-points, bands at 256 k-points): 20 s on 16 vCPUs (AMD EPYC).", "Together these used 73 vCPU-minutes."]}}